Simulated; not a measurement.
{"formula": "SrCa2Pd8Pt", "space_group": "R-3m", "property": "plasma frequency and Fermi velocity", "method": {"name": "r²SCAN", "program": "The DFT code and BoltzTraP2 26.3.1", "known_error": "In our tests on 28 metals, its plasma frequencies missed the measured ones by 13% in the median and were mostly too high, most of all in the magnets Fe and FeSn, at 1.7 and 2.6 times the measured."}, "notes": ["BoltzTraP2 interpolated the bands from 5538 irreducible k-points. The sums over the Fermi surface are at 300 K, without spin–orbit coupling. The plasma frequency is Drude's, unscreened. All electrons are taken to have one mean free path λ, which isn't calculated. Correlations that make electrons heavier are left out."], "values": {"plasma_frequency_eV": 2.97, "rms_fermi_velocity_1e5_m_per_s": 3.0, "resistivity_times_mean_free_path_1e-16_ohm_m2": 19.2, "lowest_plasma_frequency_eV": 2.28, "highest_plasma_frequency_eV": 3.26, "resistivity_times_mean_free_path_along_best_axis_1e-16_ohm_m2": 15.6, "resistivity_times_mean_free_path_along_worst_axis_1e-16_ohm_m2": 35.5}, "structure": {"cell": {"a": 5.391, "c": 26.572}, "sites": [["Sr", "3a", 0, 0, 0], ["Ca", "6c", 0, 0, 0.1412], ["Pd", "6c", 0, 0, 0.3324], ["Pd", "18h", 0.1656, 0.8344, 0.2482], ["Pt", "3b", 0, 0, 0.5]], "relaxed_in": "r²SCAN", "starting_structure": "a calculated one from the Open Quantum Materials Database"}, "ground_state": {"method": "r²SCAN", "program": "dft", "energy_above_hull_meV_per_atom": 0, "magnetic_order": "none"}, "notes_on_the_results": {"notes": ["The plasma frequency is 3.26 eV in the ab plane and 2.28 along c, with a root mean square of 2.97. On their own k-mesh, these sums have 0.69 states per eV and atom at the Fermi level.", "The resistivity times λ is 15.6 × 10⁻¹⁶ Ω m² in the ab plane and 35.5 along c, with a harmonic mean of 19.2."]}, "run_times": {"this_property": ["r²SCAN single point with band energies (12 atoms, 242 k-points, bands at 48 k-points): 28 s on 4 vCPUs (AMD EPYC).", "r²SCAN single point with band energies, 18 runs (12 atoms, 242 k-points): from 12 s (bands at 98 k-points) to 66 s (bands at 791 k-points) on 16 vCPUs (AMD EPYC), summing to 13 min.", "BoltzTraP2, band interpolation and Boltzmann transport, 5 runs (12 atoms): from 4 s (7 bands, 48 irreducible k-points) to 26 s (8 bands, 1,794 irreducible k-points) on 4 vCPUs, summing to 47 s.", "BoltzTraP2, band interpolation and Boltzmann transport (12 atoms, 8 bands, 5,538 irreducible k-points): 2.0 min on 32 vCPUs (AMD EPYC).", "Together these used 4.7 vCPU-hours."]}}